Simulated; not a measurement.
{"formula": "AgNi(CO3)2", "space_group": "C2/c", "property": "magnetic ground state among collinear orders", "method": {"name": "r²SCAN+U (U = 2.4 eV on Ni)", "program": "dft", "known_error": "On oxides and halides with a U in our tests, it told rightly whether a magnet has a net moment or is an antiferromagnet in 158 of 184, missed measured ordered moments by 0.3 μB on average, and gave an order to 10 of 11 that really have none. Its competing phases and elements may have used one too. Put on one zero, their energies agreed within 0.13 meV per atom in nine of ten, but about one magnetic run in fifty ended in another state."}, "notes": ["The moments are spins alone, and a site's is that within a sphere whose radius is about 0.4 of its atom's shortest bond.", "A label such as O2 counts that element's sites, in the structure's order."], "caution": "Some of these results are doubtful; see the notes after them.", "values": {"magnetic_order": "antiferromagnetic", "kind_of_order_is_decided_in_this_method": true, "net_moment_μB_per_formula_unit": 0.0, "site_moments_μB": {"Ag": [0.35, -0.35], "Ni": [1.74, -1.74], "O2": [0.08, -0.08]}, "list_of_orders": [{"order": "the ground state's order (spins opposed in all of the Ni–Ni pairs at 3.39 Å, all of the Ag–Ag pairs at 3.76 Å, all of the Ag–Ni pairs at 3.90 Å and all at 4.06 Å)", "energy_meV_per_magnetic_atom": -25}, {"order": "spins opposed in all of the Ni–Ni pairs at 3.39 Å, all of the Ag–Ag pairs at 3.76 Å, all of the Ag–Ni pairs at 3.90 Å and none at 4.06 Å", "energy_meV_per_magnetic_atom": -24}, {"order": "spins opposed in none of the Ni–Ni pairs at 3.39 Å, all of the Ag–Ag pairs at 3.76 Å, half of the Ag–Ni pairs at 3.90 Å and none at 4.06 Å", "energy_meV_per_magnetic_atom": -20}, {"order": "Ag opposed to Ni (spins opposed in none of the Ni–Ni pairs at 3.39 Å, none of the Ag–Ag pairs at 3.76 Å, all of the Ag–Ni pairs at 3.90 Å and all at 4.06 Å)", "energy_meV_per_magnetic_atom": -4.7}, {"order": "parallel spins", "energy_meV_per_magnetic_atom": 0}]}, "structure": {"cell": {"a": 7.752, "b": 9.583, "c": 5.886, "beta": 105.93}, "sites": [["Ag", "4e", 0, 0.1214, 0.25], ["Ni", "4e", 0, 0.5891, 0.25], ["C", "8f", 0.2448, 0.1501, 0.7518], ["O", "8f", 0.1181, 0.4148, 0.1156], ["O", "8f", 0.1285, 0.0758, 0.6067], ["O", "8f", 0.2259, 0.2824, 0.7582]], "relaxed_in": "r²SCAN+U (U = 2.4 eV on Ni)", "starting_structure": "a calculated one from the Alexandria database"}, "ground_state": {"method": "r²SCAN+U", "program": "dft", "energy_above_hull_meV_per_atom": 82}, "notes_on_the_results": {"notes": ["By their coarse meshes of k-points, the list's energies can be several meV off.", "Spins are opposed in all of the Ni–Ni pairs at 3.40 Å and in all of the Ag–Ag pairs at 3.75 Å. The spins form alternating (1 0 −1) layers, 2.6 Å apart.", "This is the lowest state found from 23 collinear starts. The list's distances and energies, per Ag or Ni atom, are from rougher runs with fewer k-points, on the structure relaxed from parallel spins. With the two compared states relaxed and with the full k-points, this state lies 26 meV per Ag or Ni atom below parallel spins. The list leaves out further states, from −19.3 up. In the list, the state at 0 is a metal.", "The crystal has moments on Ag, which has no U, and in our tests on such compounds the gap in r²SCAN+U was typically a third of HSE06's."]}}